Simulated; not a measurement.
{"formula": "DyI3", "space_group": "C2/m", "property": "relaxed structure and formation energy", "method": {"name": "r²SCAN+rVV10", "program": "our DFT code", "known_error": "On layered crystals in our tests, it missed measured formation enthalpies by 0.08 eV per atom and volumes by 1.9% on average. Its competing phases and elements may have used any of our builds. Put on one zero, their energies agreed within 0.13 meV per atom in nine of ten, but about one magnetic run in fifty ended in another state."}, "notes": ["A learned potential took the relaxation's first steps, and DFT finished it. No distortion of lower symmetry was looked for, except any that an order of spins or orbitals brings, so the crystal may be unstable against one.", "The values with spin–orbit coupling rest on a further run, with no atom moved. All the others leave it out. In our tests on six compounds, our DFT code and VASP differed by 0.01 eV per atom on average in the coupling's effect on the formation energy.", "The hull is built from a list of measured and predicted phases of these elements, in the same method. Most of those were relaxed by a learned potential and then loosely by DFT, which in a few left the potential's cell as it was.", "A label such as I1 counts that element's sites, in the structure's order.", "Dy is calculated as trivalent, with its 4f electrons held in the core, so their moment and levels are left out. Its PAW file is pslibrary's, regenerated with an added f projector that was set by agreement with VASP.", "Holding 4f in the core leaves false steps in formation energy from one lanthanide to the next. The energy above the hull mostly cancels these steps. A frozen 4f shell overstates the lanthanides' contraction. In our r²SCAN tests against measured cells, insulators' volumes were typically 2% too large with Pr or Nd and 1 to 2% too small with Dy to Tm, against 0.5% too large with Y, La or Lu.", "The gap in r²SCAN+rVV10 is usually too narrow, but the 4f levels that are left out, above all Pr's and Tb's, can really lie inside a wide gap, and make the real one narrower still.", "With spin–orbit coupling a gap in r²SCAN+rVV10 is usually too narrow, so it needn't be nearer the real one than the gap without.", "Its values with spin–orbit coupling are our DFT code's without it, plus the changes that VASP finds in r²SCAN, since our DFT code can't add it with our PAW files that hold 4f electrons in the core."], "caution": "Some of these results are doubtful; see the notes after them.", "values": {"formation_energy_eV_per_atom": -1.615, "energy_above_hull_meV_per_atom": 0, "band_gap_eV": 2.97, "gap_is_direct": true, "least_direct_gap_eV": 2.97, "density_g_per_cm3": 5.33, "volume_Å3_per_atom": 42.31, "magnetic_order_without_4f_moments": "none", "formation_energy_with_spin_orbit_eV_per_atom": -1.591, "band_gap_with_spin_orbit_eV": 2.65, "least_direct_gap_with_spin_orbit_eV": 2.83, "dimensions_of_bonding": 2, "is_polar": false, "nearest_neighbours_Å": {"Dy–I": 3.02}, "neighbours": {"Dy": "6 I at 3.02 Å [DyI₆ octahedron]", "I1": "2 Dy at 3.02 Å (91° apart)", "I2": "2 Dy at 3.02 Å (91° apart)"}, "lowest_mixture_of_other_formulas": [{"formula": "Dy2I5", "space_group": "P2_1/m", "share_of_atoms": 0.583, "formation_energy_eV_per_atom": -1.532, "structure_is_by_analogy": true}, {"formula": "DyI4", "space_group": "C2/m", "share_of_atoms": 0.417, "formation_energy_eV_per_atom": -1.223, "structure_is_from": "OQMD"}], "energy_above_that_mixture_meV_per_atom": -211}, "measured": ["Measured on DyI3 (R-3): formation enthalpy -144.5 kcal/mol, or -1.567 eV/atom (298 K).", "Measured on DyI3 (R-3): formation enthalpy -602 kJ/mol (298 K).", "Measured on DyI3 (R-3): formation enthalpy -601.2 kJ/mol (298 K)."], "structure": {"cell": {"a": 7.481, "b": 12.946, "c": 7.419, "beta": 109.58}, "sites": [["Dy", "4g", 0, 0.1665, 0], ["I", "4i", 0.2396, 0, 0.2529], ["I", "8j", 0.2465, 0.1708, 0.751]], "relaxed_in": "r²SCAN+rVV10", "before_relaxation": {"source": "a calculated one from the Alexandria database", "space_group": "C2/m", "cell": {"a": 7.692, "b": 13.301, "c": 8.016, "beta": 108.47}, "sites": [["Dy", "4g", 0, 0.1667, 0], ["I", "4i", 0.219, 0, 0.234], ["I", "8j", 0.2449, 0.1782, 0.7675]]}}, "notes_on_the_results": {"notes": ["Through its 6 I, Dy shares edges with 3 Dy.", "The strongest bonds, judged by their lengths, form layers, and the shortest contact between those is I–I at 4.27 Å.", "The formation energy is relative to hcp Dy (taken without spin, though weak 5d moments would lower that metal by about 20 meV per atom in r²SCAN with 4f frozen) and solid I₂.", "Another structure of this formula, one built by analogy with a form of YI₃, in space group R-3, lies 3 meV per atom below the crystal, which counts as a tie, and has nearly the same volume.", "No moments survive from a start with parallel spins.", "The band gap is direct, at the zone-boundary point k = (0, 1, 0). Here k is in the reciprocal axes of the conventional cell.", "In VASP's r²SCAN, the gap with spin–orbit coupling is 2.69 eV, against 3.02 eV without it. Its band edges weren't searched for again with spin–orbit coupling, so its gap with that may be too wide."]}, "run_times": {"relaxation_and_ground_state": ["The learned potential PET-OMat, first guess at the structure, which DFT may not use (8 atoms): 7 s on 4 vCPUs (AMD EPYC).", "Our DFT code, r²SCAN+rVV10 single point (8 atoms, 3×3×3 k-mesh, spin-polarised): 22 s on 4 vCPUs (Intel Xeon).", "Our DFT code, r²SCAN+rVV10 relaxation, 2 runs (8 atoms): 8 s (3×3×3 k-mesh, 8 steps) and 11 s (5×5×5 k-mesh, 2 steps) on 16 vCPUs (Intel Xeon).", "Our DFT code, r²SCAN+rVV10 relaxation (8 atoms, 3×3×3 k-mesh, 2 steps): 14 s on 4 vCPUs (Intel Xeon).", "Our DFT code, r²SCAN+rVV10 single point with band energies (8 atoms, 3×3×3 k-mesh, bands at 77 k-points): 11 s on 16 vCPUs (Intel Xeon).", "Our DFT code, r²SCAN+rVV10 single point with band energies (8 atoms, 3×3×3 k-mesh, bands at 10 k-points): 14 s on 4 vCPUs (Intel Xeon)."]}}